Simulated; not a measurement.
{"title": "Infrared bands before and after a step. First ligand exchange, on amorphous SiO₂ with 4.1 OH per nm²: SiMe₃(NEt₂) binds at O–H and loses Me as CH₄", "sort": "first ligand exchange", "process": "Steps of this sort occur in an inhibitor's adsorption for area-selective deposition. These molecules and this surface are one of many combinations that were calculated for comparison, and need not be a working process.", "equation": "O–H* + SiMe₃(NEt₂) → O–SiMe₂(NEt₂)* + CH₄", "notation": "A star marks what is bound to the surface. Me is methyl and NEt₂ is diethylamido.", "surface": "amorphous SiO₂ with 4.1 OH per nm²", "molecules": ["SiMe₃(NEt₂), (diethylamino)trimethylsilane", "CH₄, methane"], "series": [{"series": "on several surfaces: SiMe₃(NEt₂) binds at X–H and loses Me as CH₄", "what_changes": "the surface", "here": "amorphous SiO₂ with 4.1 OH per nm²"}, {"series": "on amorphous SiO₂ with 4.1 OH per nm²: Si(NEt₂)L₃ binds at O–H and loses L as HL", "what_changes": "the ligand L", "here": "Me"}, {"series": "on amorphous SiO₂ with 4.1 OH per nm²: a precursor of Si binds at O–H and loses Me as CH₄", "what_changes": "the rest of the precursor", "here": "SiMe₃(NEt₂)"}, {"series": "on amorphous SiO₂ with 4.1 OH per nm²: SiMe₃(NEt₂) binds at O–H and loses L as HL", "what_changes": "which ligand L reacts", "here": "Me"}], "method": {"structures": "The slab was cut from a glass that the learned potential PET-MAD-S 1.6 quenched from the melt, and that r²SCAN+rVV10 relaxed to zero stress. Its lower part is held, and the cut bonds there are capped with H or OH. That potential chose which silanols to condense, and annealed the top, and r²SCAN+rVV10 then chose among several forms. This is one patch of 1.5 nm² of one glass, whose sites differ from each other and from other patches'. It has strained small rings, and hollows about 5 Å deep. A learned potential (or in a few steps a rule) proposed the step's product, and r²SCAN+rVV10 in our DFT code relaxed it and the surface before the step. Lower forms may exist. The periodic cell is 12.05 by 12.04 Å at 91°, with about 10 Å of vacuum along z. For this record each method relaxed all but the 34 held atoms again, in that same cell, by our quasi-Newton optimiser on VASP's forces, to 0.015 eV/Å unless a doubt says otherwise.", "dft": "Plane-wave PAW DFT in VASP 6.6.1, with a cutoff of 520 eV, the Γ point alone, Gaussian smearing of 0.01 eV, a dipole correction, and no spin unless a note says so. A value is r²SCAN+rVV10's unless it names another method.", "vibrations": "Each method's force constants are from central differences of its forces, at ±0.03 Å, or ±0.015 Å for an H on C, N, O, F or another H. Only the atoms whose positions are listed move: the added and the reacting groups, some other groups whose bond to H the step stretches, shortens or turns, and some of the atoms that hold them. The others are held in place, and atoms that a translation of the slab relates share their constants.", "bands": "A band gathers nearby modes with one assignment, and gives their summed intensity and their mean wavenumber, weighted by the intensities of r²SCAN+rVV10's modes. Another method's modes, and those with every moving H replaced by D, are matched by overlap, and left out where that is poor. Modes under 300 cm⁻¹ aren't given, nor the slab's own, nor most that are dark because like groups move out of phase. A band's coupling is the kinetic energy that the held neighbours would have as free masses, as a share of its own. It's stated from 4%, where the band is less sure, and the band is left out from 8%, or from 30% for a ligand's own motion. Some that are given still lie among the slab's own phonons, and would mix with them.", "assignments": "Our code makes the assignments, by each bond's share of the potential energy and the bends' kinetic energies. Shares are rough for bends, and for bonds in a ring or a bridge, so a name with a share under half is unsure too. “On” lists a group's bonded neighbours, and a dash says nothing of a bond's order. Symmetric and antisymmetric compare a bridge's bonds to like atoms, and otherwise the like bonds of the atom that is named first. A skeletal bend changes the directions of the named atom's bonds to heavy atoms. Its share is scaled down above 1100 cm⁻¹, where such motion is mostly recoil. A group is called hydrogen-bonded if its H points towards a C, N, O or F within 2.2 Å, and weakly so within 2.6 Å. Those limits are 2.3 and 2.9 Å for a heavier chalcogen or halogen, and 1.8 and 2.05 Å for a hydride. A force constant is the Cartesian one between the bond's two atoms, along the bond, and not a valence one.", "intensities": "An intensity is the usual double-harmonic one, per mole of cells, for only the named directions of the field. The normal one is from the slope of the whole cell's dipole, so it includes the slab's screening, and is that for a field in the vacuum. That slope is found from the forces in fields of ±0.1 V/Å in PBEsol, and otherwise from the displacements. The in-plane one sums both directions, from PBEsol's Born charges by perturbation theory, with no dipole correction. These are rough on so few k-points, and what their sum misses zero by is taken off the slab's own heavy atoms. ", "anharmonicity": "“With anharmonicity” is an estimate for stretches of H, which takes each bond as a Morse oscillator whose exponent is from DFT's forces at ±0.06 Å, with one exponent for all of a carbon's H. It's rough for hydrogen-bonded groups."}, "known_errors": ["Against 27 measured bands of groups on oxides and nitrides, mostly as powders or films, r²SCAN+rVV10's wavenumbers (with anharmonicity for stretches of H, and otherwise harmonic) are a median 1.5% off, or 27 cm⁻¹, with 11 too high. 25 are within 6%, and the worst is 9% off. Of 24 differences of 20 cm⁻¹ or more between like bands, 19 have the right sign, and their median error is 60%. 2 more measured bands couldn't be matched with a calculated one. 1 hadn't finished, and couldn't turn the verdict. That missed our marks, which were a median of 2.5%, nine in ten within 6%, four signs in five, and differences to 50%.", "Intensities weren't checked on surfaces. In 21 measured bands of 8 small gases, r²SCAN+rVV10's are a median 18% off, and lie between 0.7 and 1.6 times the measured ones, which are themselves unsure by 10 to 20%.", "The former's intensities of over 10 km/mol changed by a median of under 1% (at most 87%).", "The former's intensities of over 10 km/mol changed by a median 3% (at most 25%).", "Wavenumbers are unscaled, and are for this one structure at rest, with its periodic images moving in phase. Overtones, Fermi resonances, line widths, temperature, other conformers and sites, and coupling to groups that are held are all left out."], "before_the_step": {"moving_atoms": "Si₄H₄O₄", "modes_given": "13 of 36", "bands": [{"assignment": "O–H stretch of OH on Si", "at": "O92 O100", "modes": 2, "harmonic_per_cm": {"r²SCAN+rVV10": 3843, "rev-vdW-DF2": 3716, "PBEsol": 3743}, "range_per_cm": [3831, 3861], "by_field_per_cm": {"normal": 3859, "in_plane": 3835}, "with_anharmonicity_per_cm": 3657, "harmonic_with_D_per_cm": 2799, "bond_Å": {"r²SCAN+rVV10": 0.959, "rev-vdW-DF2": 0.97, "PBEsol": 0.97}, "force_constant_eV_per_Å2": 50.8}, {"assignment": "O–H stretch of hydrogen-bonded OH on Si", "at": "O96", "modes": 1, "harmonic_per_cm": {"r²SCAN+rVV10": 3604, "rev-vdW-DF2": 3445, "PBEsol": 3364}, "with_anharmonicity_per_cm": 3388, "harmonic_with_D_per_cm": 2624, "bond_Å": {"r²SCAN+rVV10": 0.972, "rev-vdW-DF2": 0.985, "PBEsol": 0.991}, "force_constant_eV_per_Å2": 44.4, "hydrogen_bond": "1.90 Å from H to O"}, {"assignment": "O–H stretch of hydrogen-bonded OH on Si", "at": "O98", "modes": 1, "harmonic_per_cm": {"r²SCAN+rVV10": 3443, "rev-vdW-DF2": 3288, "PBEsol": 3166}, "with_anharmonicity_per_cm": 3197, "harmonic_with_D_per_cm": 2510, "normal_intensity_km_per_mol": {"r²SCAN+rVV10": 0.1, "rev-vdW-DF2": 0.0, "PBEsol": 0.1}, "bond_Å": {"r²SCAN+rVV10": 0.978, "rev-vdW-DF2": 0.992, "PBEsol": 1.0}, "force_constant_eV_per_Å2": 41.0, "hydrogen_bond": "1.68 Å from H to O"}, {"assignment": "bend of OH on Si", "at": "O96", "modes": 1, "harmonic_per_cm": {"r²SCAN+rVV10": 1142, "rev-vdW-DF2": 1143, "PBEsol": 1176}, "harmonic_with_D_per_cm": 856}, {"assignment": "Si–O stretch of OH on Si", "at": "O98", "share_percent": 46, "mixed_with": "bend of OH on Si (33%); motion of the slab's own bonds (20%)", "modes": 1, "harmonic_per_cm": {"r²SCAN+rVV10": 1063, "rev-vdW-DF2": 1039, "PBEsol": 1057}, "normal_intensity_km_per_mol": {"r²SCAN+rVV10": 1.9, "rev-vdW-DF2": 0.0, "PBEsol": 0.0}, "in_plane_intensity_km_per_mol": {"PBEsol": 41}, "bond_Å": {"r²SCAN+rVV10": 1.596, "rev-vdW-DF2": 1.607, "PBEsol": 1.602}, "force_constant_eV_per_Å2": 32.1}, {"assignment": "Si–O stretch of OH on Si", "at": "O92 O96 O98 O100", "share_percent": 73, "mixed_with": "motion of the slab's own bonds (16%)", "modes": 4, "harmonic_per_cm": {"r²SCAN+rVV10": 964, "rev-vdW-DF2": 935, "PBEsol": 944}, "range_per_cm": [917, 998], "by_field_per_cm": {"normal": 992, "in_plane": 952}, "harmonic_with_D_per_cm": 918, "bond_Å": {"r²SCAN+rVV10": 1.621, "rev-vdW-DF2": 1.635, "PBEsol": 1.632}, "force_constant_eV_per_Å2": 27.8}, {"assignment": "bend of OH on Si", "at": "O100", "share_percent": 59, "mixed_with": "motion of the slab's own bonds (23%); Si–O stretch of OH on Si (16%)", "coupling_percent": 5, "modes": 1, "harmonic_per_cm": {"r²SCAN+rVV10": 870, "rev-vdW-DF2": 851, "PBEsol": 853}}, {"assignment": "bend of OH on Si", "at": "O92", "share_percent": 69, "mixed_with": "motion of the slab's own bonds (19%)", "coupling_percent": 5, "modes": 1, "harmonic_per_cm": {"r²SCAN+rVV10": 832, "rev-vdW-DF2": 818, "PBEsol": 814}}, {"assignment": "torsion of OH on Si", "at": "O96", "coupling_percent": 6, "modes": 1, "harmonic_per_cm": {"r²SCAN+rVV10": 504, "rev-vdW-DF2": 508, "PBEsol": 566}, "harmonic_with_D_per_cm": 365}], "strongest_left_out_for_their_coupling": ["torsion of OH on Si"], "positions_Å": "Si71 10.31 0.70 13.22; Si72 8.24 6.46 13.48; Si74 7.39 1.85 13.63; Si79 11.20 6.60 13.58; O92 11.28 0.95 14.50; H93 11.18 0.40 15.27; O96 8.34 5.11 14.38; H97 9.25 4.93 14.68; O98 7.32 2.75 14.94; H99 7.54 3.70 14.82; O100 11.11 5.31 14.58; H101 11.84 4.69 14.65"}, "after_the_step": {"moving_atoms": "Si₅C₆H₁₉NO₄", "modes_given": "63 of 105", "bands": [{"assignment": "O–H stretch of hydrogen-bonded OH on Si", "at": "O96", "modes": 1, "harmonic_per_cm": {"r²SCAN+rVV10": 3471, "rev-vdW-DF2": 3301, "PBEsol": 3114}, "with_anharmonicity_per_cm": 3233, "harmonic_with_D_per_cm": 2528, "bond_Å": {"r²SCAN+rVV10": 0.979, "rev-vdW-DF2": 0.993, "PBEsol": 1.007}, "force_constant_eV_per_Å2": 41.1, "hydrogen_bond": "1.82 Å from H to O"}, {"assignment": "O–H stretch of hydrogen-bonded OH on Si", "at": "O98", "modes": 1, "harmonic_per_cm": {"r²SCAN+rVV10": 3371, "rev-vdW-DF2": 3216, "PBEsol": 3011}, "with_anharmonicity_per_cm": 3116, "harmonic_with_D_per_cm": 2458, "normal_intensity_km_per_mol": {"r²SCAN+rVV10": 0.0, "rev-vdW-DF2": 0.0, "PBEsol": 0.1}, "bond_Å": {"r²SCAN+rVV10": 0.982, "rev-vdW-DF2": 0.995, "PBEsol": 1.008}, "force_constant_eV_per_Å2": 39.7, "hydrogen_bond": "1.66 Å from H to O"}, {"assignment": "antisymmetric C–H stretch of CH₃ on C", "at": "C115 C119", "modes": 4, "harmonic_per_cm": {"r²SCAN+rVV10": 3104, "rev-vdW-DF2": 3016, "PBEsol": 3037}, "range_per_cm": [3095, 3123], "with_anharmonicity_per_cm": 2977, "harmonic_with_D_per_cm": 2298, "normal_intensity_km_per_mol": {"r²SCAN+rVV10": 15, "rev-vdW-DF2": 9.8, "PBEsol": 8.1}, "in_plane_intensity_km_per_mol": {"PBEsol": 72}, "bond_Å": {"r²SCAN+rVV10": 1.092, "rev-vdW-DF2": 1.101, "PBEsol": 1.102}, "force_constant_eV_per_Å2": 30.0}, {"assignment": "antisymmetric C–H stretch of CH₃ on Si", "at": "C107 C111", "modes": 4, "harmonic_per_cm": {"r²SCAN+rVV10": 3102, "rev-vdW-DF2": 3016, "PBEsol": 3043}, "range_per_cm": [3090, 3126], "by_field_per_cm": {"normal": 3109, "in_plane": 3097}, "with_anharmonicity_per_cm": 2975, "harmonic_with_D_per_cm": 2293, "normal_intensity_km_per_mol": {"r²SCAN+rVV10": 15, "rev-vdW-DF2": 15, "PBEsol": 4.1}, "in_plane_intensity_km_per_mol": {"PBEsol": 100}, "bond_Å": {"r²SCAN+rVV10": 1.093, "rev-vdW-DF2": 1.102, "PBEsol": 1.103}, "force_constant_eV_per_Å2": 30.2}, {"assignment": "antisymmetric C–H stretch of CH₂ on C and N", "at": "C116 C118", "modes": 2, "harmonic_per_cm": {"r²SCAN+rVV10": 3047, "rev-vdW-DF2": 2964, "PBEsol": 2983}, "range_per_cm": [3042, 3060], "with_anharmonicity_per_cm": 2916, "harmonic_with_D_per_cm": 2260, "normal_intensity_km_per_mol": {"r²SCAN+rVV10": 5.0, "rev-vdW-DF2": 6.0, "PBEsol": 3.1}, "in_plane_intensity_km_per_mol": {"PBEsol": 8.0}, "bond_Å": {"r²SCAN+rVV10": 1.096, "rev-vdW-DF2": 1.104, "PBEsol": 1.106}, "force_constant_eV_per_Å2": 29.0}, {"assignment": "symmetric C–H stretch of CH₃ on C", "at": "C115 C119", "modes": 2, "harmonic_per_cm": {"r²SCAN+rVV10": 3025, "rev-vdW-DF2": 2946, "PBEsol": 2958}, "with_anharmonicity_per_cm": 2897, "harmonic_with_D_per_cm": 2174, "normal_intensity_km_per_mol": {"r²SCAN+rVV10": 11, "rev-vdW-DF2": 8.7, "PBEsol": 9.9}, "in_plane_intensity_km_per_mol": {"PBEsol": 18}, "bond_Å": {"r²SCAN+rVV10": 1.093, "rev-vdW-DF2": 1.102, "PBEsol": 1.103}, "force_constant_eV_per_Å2": 29.9}, {"assignment": "symmetric C–H stretch of CH₃ on Si", "at": "C107 C111", "modes": 2, "harmonic_per_cm": {"r²SCAN+rVV10": 3019, "rev-vdW-DF2": 2941, "PBEsol": 2952}, "with_anharmonicity_per_cm": 2892, "harmonic_with_D_per_cm": 2170, "normal_intensity_km_per_mol": {"r²SCAN+rVV10": 0.6, "rev-vdW-DF2": 0.6, "PBEsol": 2.9}, "in_plane_intensity_km_per_mol": {"PBEsol": 7.4}, "bond_Å": {"r²SCAN+rVV10": 1.094, "rev-vdW-DF2": 1.102, "PBEsol": 1.103}, "force_constant_eV_per_Å2": 30.1}, {"assignment": "symmetric C–H stretch of CH₂ on C and N", "at": "C116 C118", "modes": 2, "harmonic_per_cm": {"r²SCAN+rVV10": 3000, "rev-vdW-DF2": 2920, "PBEsol": 2931}, "range_per_cm": [2997, 3002], "with_anharmonicity_per_cm": 2870, "harmonic_with_D_per_cm": 2184, "normal_intensity_km_per_mol": {"r²SCAN+rVV10": 19, "rev-vdW-DF2": 12, "PBEsol": 11}, "in_plane_intensity_km_per_mol": {"PBEsol": 49}, "bond_Å": {"r²SCAN+rVV10": 1.097, "rev-vdW-DF2": 1.106, "PBEsol": 1.108}, "force_constant_eV_per_Å2": 28.6}, {"assignment": "O–H stretch of hydrogen-bonded OH on Si", "at": "O100", "modes": 1, "harmonic_per_cm": {"r²SCAN+rVV10": 2834, "rev-vdW-DF2": 2609, "PBEsol": 2070}, "harmonic_with_D_per_cm": 2084, "bond_Å": {"r²SCAN+rVV10": 1.009, "rev-vdW-DF2": 1.029, "PBEsol": 1.069}, "force_constant_eV_per_Å2": 29.7, "hydrogen_bond": "1.75 Å from H to N"}, {"assignment": "antisymmetric deformation of CH₃ on C", "at": "C115 C119", "share_percent": 66, "mixed_with": "scissor of CH₂ on C and N (28%)", "modes": 5, "harmonic_per_cm": {"r²SCAN+rVV10": 1488, "rev-vdW-DF2": 1444, "PBEsol": 1422}, "range_per_cm": [1467, 1499], "harmonic_with_D_per_cm": 1080, "normal_intensity_km_per_mol": {"r²SCAN+rVV10": 8.7, "rev-vdW-DF2": 8.5, "PBEsol": 11}, "in_plane_intensity_km_per_mol": {"PBEsol": 48}}, {"assignment": "scissor of CH₂ on C and N", "at": "C116", "share_percent": 61, "mixed_with": "antisymmetric deformation of CH₃ on C (35%)", "modes": 1, "harmonic_per_cm": {"r²SCAN+rVV10": 1481, "rev-vdW-DF2": 1436, "PBEsol": 1415}, "harmonic_with_D_per_cm": 1070, "normal_intensity_km_per_mol": {"r²SCAN+rVV10": 0.1, "rev-vdW-DF2": 0.2, "PBEsol": 0.0}, "in_plane_intensity_km_per_mol": {"PBEsol": 10}}, {"assignment": "antisymmetric deformation of CH₃ on Si", "at": "C107 C111", "modes": 4, "harmonic_per_cm": {"r²SCAN+rVV10": 1440, "rev-vdW-DF2": 1401, "PBEsol": 1377}, "range_per_cm": [1429, 1445], "harmonic_with_D_per_cm": 1039}, {"assignment": "wag of CH₂ on C and N", "at": "C116 C118", "share_percent": 52, "mixed_with": "umbrella of CH₃ on C (32%)", "modes": 2, "harmonic_per_cm": {"r²SCAN+rVV10": 1399, "rev-vdW-DF2": 1361, "PBEsol": 1338}, "range_per_cm": [1375, 1401], "normal_intensity_km_per_mol": {"r²SCAN+rVV10": 6.3, "rev-vdW-DF2": 7.6, "PBEsol": 9.1}, "in_plane_intensity_km_per_mol": {"PBEsol": 62}}, {"assignment": "umbrella of CH₃ on C", "at": "C115 C119", "share_percent": 58, "mixed_with": "wag of CH₂ on C and N (34%)", "modes": 2, "harmonic_per_cm": {"r²SCAN+rVV10": 1390, "rev-vdW-DF2": 1354, "PBEsol": 1336}, "normal_intensity_km_per_mol": {"r²SCAN+rVV10": 7.4, "rev-vdW-DF2": 4.8, "PBEsol": 8.0}, "in_plane_intensity_km_per_mol": {"PBEsol": 33}}, {"assignment": "twist of CH₂ on C and N", "at": "C116 C118", "share_percent": 61, "mixed_with": "umbrella of CH₃ on C (21%)", "modes": 1, "harmonic_per_cm": {"r²SCAN+rVV10": 1381, "rev-vdW-DF2": 1336, "PBEsol": 1323}, "normal_intensity_km_per_mol": {"r²SCAN+rVV10": 0.0, "rev-vdW-DF2": 0.3, "PBEsol": 3.3}, "in_plane_intensity_km_per_mol": {"PBEsol": 0.1}}, {"assignment": "twist of CH₂ on C and N", "at": "C116 C118", "share_percent": 77, "modes": 1, "harmonic_per_cm": {"r²SCAN+rVV10": 1331, "rev-vdW-DF2": 1290, "PBEsol": 1271}, "harmonic_with_D_per_cm": 992, "normal_intensity_km_per_mol": {"r²SCAN+rVV10": 1.4, "rev-vdW-DF2": 2.0, "PBEsol": 0.1}, "in_plane_intensity_km_per_mol": {"PBEsol": 10}}, {"assignment": "umbrella of CH₃ on Si", "at": "C107 C111", "modes": 2, "harmonic_per_cm": {"r²SCAN+rVV10": 1276, "rev-vdW-DF2": 1248, "PBEsol": 1221}, "range_per_cm": [1274, 1280], "by_field_per_cm": {"normal": 1280, "in_plane": 1275}, "harmonic_with_D_per_cm": 1013, "normal_intensity_km_per_mol": {"r²SCAN+rVV10": 24, "rev-vdW-DF2": 19, "PBEsol": 33}, "in_plane_intensity_km_per_mol": {"PBEsol": 65}}, {"assignment": "bend of OH on Si", "at": "O96", "share_percent": 37, "mixed_with": "rock of CH₃ on C (23%); rock of CH₂ on C and N (20%)", "modes": 2, "harmonic_per_cm": {"r²SCAN+rVV10": 1219, "rev-vdW-DF2": 1203, "PBEsol": 1248}, "range_per_cm": [1205, 1223]}, {"assignment": "antisymmetric N–C stretch of CH₂ on C and N", "at": "C116 C118", "share_percent": 36, "mixed_with": "rock of CH₃ on C (24%); rock of CH₂ on C and N (20%)", "modes": 1, "harmonic_per_cm": {"r²SCAN+rVV10": 1164, "rev-vdW-DF2": 1133}, "bond_Å": {"r²SCAN+rVV10": 1.481, "rev-vdW-DF2": 1.487, "PBEsol": 1.484}, "force_constant_eV_per_Å2": 16.4}, {"assignment": "antisymmetric Si–O stretch of O on two Si", "at": "O92", "modes": 1, "harmonic_per_cm": {"r²SCAN+rVV10": 1151, "rev-vdW-DF2": 1112, "PBEsol": 1107}, "harmonic_with_D_per_cm": 1150, "bond_Å": {"r²SCAN+rVV10": 1.615, "rev-vdW-DF2": 1.628, "PBEsol": 1.627}, "force_constant_eV_per_Å2": 26.5}, {"assignment": "rock of CH₃ on C", "at": "C115 C119", "share_percent": 50, "modes": 2, "harmonic_per_cm": {"r²SCAN+rVV10": 1107, "rev-vdW-DF2": 1074, "PBEsol": 1066}, "range_per_cm": [1104, 1113], "harmonic_with_D_per_cm": 916}, {"assignment": "bend of OH on Si", "at": "O98 O100", "share_percent": 50, "modes": 2, "harmonic_per_cm": {"r²SCAN+rVV10": 1077, "rev-vdW-DF2": 1065}, "range_per_cm": [1063, 1088]}, {"assignment": "C–C stretch of CH₃ on C", "at": "C115 C119", "share_percent": 40, "mixed_with": "rock of CH₃ on C (16%)", "modes": 2, "harmonic_per_cm": {"r²SCAN+rVV10": 1039, "rev-vdW-DF2": 1013, "PBEsol": 1020}, "range_per_cm": [1036, 1069], "bond_Å": {"r²SCAN+rVV10": 1.524, "rev-vdW-DF2": 1.529, "PBEsol": 1.52}, "force_constant_eV_per_Å2": 18.1}, {"assignment": "Si–O stretch of OH on Si", "at": "O96 O98 O100", "share_percent": 60, "mixed_with": "motion of the slab's own bonds (15%)", "modes": 4, "harmonic_per_cm": {"r²SCAN+rVV10": 961, "rev-vdW-DF2": 942}, "range_per_cm": [928, 1004], "by_field_per_cm": {"normal": 987, "in_plane": 955}, "harmonic_with_D_per_cm": 913, "bond_Å": {"r²SCAN+rVV10": 1.615, "rev-vdW-DF2": 1.628, "PBEsol": 1.623}, "force_constant_eV_per_Å2": 27.7}, {"assignment": "C–C stretch of CH₃ on C", "at": "C115 C119", "share_percent": 28, "modes": 2, "harmonic_per_cm": {"r²SCAN+rVV10": 895, "rev-vdW-DF2": 872, "PBEsol": 876}, "range_per_cm": [890, 908], "bond_Å": {"r²SCAN+rVV10": 1.524, "rev-vdW-DF2": 1.529, "PBEsol": 1.52}, "force_constant_eV_per_Å2": 18.1}, {"assignment": "rock of CH₃ on Si", "at": "C107 C111", "share_percent": 74, "modes": 2, "harmonic_per_cm": {"r²SCAN+rVV10": 837, "rev-vdW-DF2": 818, "PBEsol": 804}, "range_per_cm": [833, 853], "by_field_per_cm": {"normal": 848, "in_plane": 835}}, {"assignment": "antisymmetric Si–C stretch of CH₃ on Si", "at": "C107 C111", "share_percent": 52, "mixed_with": "rock of CH₃ on Si (20%); skeletal bend at Si on two C, N and O (19%)", "modes": 1, "harmonic_per_cm": {"r²SCAN+rVV10": 799, "rev-vdW-DF2": 784, "PBEsol": 785}, "harmonic_with_D_per_cm": 719, "normal_intensity_km_per_mol": {"r²SCAN+rVV10": 0.4, "rev-vdW-DF2": 0.2, "PBEsol": 0.5}, "bond_Å": {"r²SCAN+rVV10": 1.855, "rev-vdW-DF2": 1.866, "PBEsol": 1.859}, "force_constant_eV_per_Å2": 15.6}, {"assignment": "rock of CH₂ on C and N", "at": "C116 C118", "share_percent": 44, "mixed_with": "rock of CH₃ on C (40%)", "modes": 2, "harmonic_per_cm": {"r²SCAN+rVV10": 787, "rev-vdW-DF2": 760, "PBEsol": 747}, "range_per_cm": [785, 794], "harmonic_with_D_per_cm": 587}, {"assignment": "torsion of OH on Si", "at": "O98", "share_percent": 41, "mixed_with": "motion of the slab's own bonds (30%); skeletal bend at Si on four O (16%)", "coupling_percent": 8, "modes": 1, "harmonic_per_cm": {"r²SCAN+rVV10": 787, "rev-vdW-DF2": 780, "PBEsol": 851}}, {"assignment": "rock of CH₃ on Si", "at": "C107 C111", "modes": 1, "harmonic_per_cm": {"r²SCAN+rVV10": 745, "rev-vdW-DF2": 731, "PBEsol": 718}, "normal_intensity_km_per_mol": {"r²SCAN+rVV10": 2.0, "rev-vdW-DF2": 1.5, "PBEsol": 11}}, {"assignment": "rock of CH₃ on Si", "at": "C107 C111", "share_percent": 56, "mixed_with": "antisymmetric Si–C stretch of CH₃ on Si (36%)", "modes": 1, "harmonic_per_cm": {"r²SCAN+rVV10": 684, "rev-vdW-DF2": 671, "PBEsol": 666}, "harmonic_with_D_per_cm": 548, "normal_intensity_km_per_mol": {"r²SCAN+rVV10": 0.9, "rev-vdW-DF2": 1.9, "PBEsol": 0.2}, "in_plane_intensity_km_per_mol": {"PBEsol": 0.2}}, {"assignment": "skeletal bend at N on two C and Si", "at": "N117", "share_percent": 36, "mixed_with": "skeletal bend at Si on two C, N and O (23%)", "modes": 1, "harmonic_per_cm": {"r²SCAN+rVV10": 530, "rev-vdW-DF2": 518, "PBEsol": 534}, "harmonic_with_D_per_cm": 477}, {"assignment": "torsion of CH₃ on C", "at": "C115 C119", "share_percent": 72, "coupling_percent": 7, "modes": 1, "harmonic_per_cm": {"r²SCAN+rVV10": 307, "rev-vdW-DF2": 277, "PBEsol": 282}, "harmonic_with_D_per_cm": 240, "normal_intensity_km_per_mol": {"r²SCAN+rVV10": 0.0, "rev-vdW-DF2": 0.4, "PBEsol": 0.7}}], "strongest_left_out_for_their_coupling": ["skeletal bend at Si on four O", "skeletal bend at Si on two C, N and O", "symmetric Si–C stretch of CH₃ on Si", "symmetric Si–O stretch of O on two Si", "rock of CH₃ on C"], "positions_Å": "Si71 10.31 0.77 13.25; Si72 8.27 6.46 13.48; Si74 7.36 1.89 13.63; Si79 11.22 6.49 13.61; O92 11.25 1.01 14.52; O96 8.35 5.11 14.39; H97 9.28 4.92 14.64; O98 7.23 2.81 14.93; H99 7.51 3.74 14.81; O100 11.07 5.19 14.56; H101 11.68 4.40 14.74; Si102 11.84 1.72 15.87; C107 12.85 0.37 16.66; H108 13.58 -0.04 15.95; H109 13.39 0.68 17.55; H110 12.18 -0.45 16.93; C111 10.45 2.28 16.96; H112 10.82 2.73 17.89; H113 9.82 1.44 17.23; H114 9.82 3.02 16.46; C115 14.04 3.49 17.55; C116 13.21 4.08 16.42; N117 12.73 3.15 15.37; C118 13.64 3.04 14.21; C119 15.03 2.47 14.45; H120 14.44 4.30 18.17; H121 13.43 2.86 18.21; H122 14.88 2.90 17.19; H123 12.34 4.59 16.85; H124 13.79 4.86 15.91; H125 13.12 2.44 13.46; H126 13.75 4.04 13.78; H127 15.63 3.11 15.10; H128 14.99 1.47 14.90; H129 15.55 2.38 13.50"}, "difference_spectrum": {"about": "r²SCAN+rVV10's harmonic spectrum of the moving groups alone, after the step less before, for a field along the normal, with Gaussian lines 20 cm⁻¹ wide at half height. These are its largest peaks above 1020 cm⁻¹ that come from the bands given, each as the km/mol of one line of the same height. A band that only shifts makes a loss beside a gain, though one of the two can be too low or too weak to be listed. Gases aren't included. Nor are any groups that were held, whose intensities can change by as much or more, as an adsorbate screens or turns them.", "peaks": [{"per_cm": 3861, "mostly": "O–H stretch of OH on Si"}, {"per_cm": 3604, "mostly": "O–H stretch of hydrogen-bonded OH on Si"}, {"per_cm": 3471, "mostly": "O–H stretch of hydrogen-bonded OH on Si"}, {"per_cm": 3097, "gain": 19, "mostly": "antisymmetric C–H stretch of CH₃ on C"}, {"per_cm": 3025, "mostly": "symmetric C–H stretch of CH₃ on C"}, {"per_cm": 2998, "gain": 18, "mostly": "symmetric C–H stretch of CH₂ on C and N"}, {"per_cm": 2834, "mostly": "O–H stretch of hydrogen-bonded OH on Si"}, {"per_cm": 1394, "gain": 10, "mostly": "umbrella of CH₃ on C"}, {"per_cm": 1280, "gain": 24, "mostly": "umbrella of CH₃ on Si"}, {"per_cm": 1222, "mostly": "bend of OH on Si"}, {"per_cm": 1152, "mostly": "antisymmetric Si–O stretch of O on two Si"}, {"per_cm": 1108, "mostly": "rock of CH₃ on C"}], "held_groups": "By PBEsol's forces in fields of ±0.1 V/Å, and with each bond as a local mode, the held bonds' stretches' summed normal intensity goes from 22 to 11 km/mol for 2 O–H."}, "run_times": ["r²SCAN+rVV10 relaxation in VASP, after a rough warm-up in PBEsol, 2 runs (101 to 124 atoms): 1,165 to 1,930 s each on 32 vCPUs (AMD EPYC).", "r²SCAN+rVV10 force constants and dipole derivatives by finite differences in VASP, after a rough warm-up in PBEsol, 18 runs (101 to 124 atoms): 888 to 5,856 s each on 32 vCPUs (AMD EPYC, Intel Xeon).", "rev-vdW-DF2 relaxation in VASP, after a rough warm-up in PBEsol, 2 runs (101 to 124 atoms): 1,423 to 1,492 s each on 16 vCPUs (AMD EPYC, Intel Xeon).", "rev-vdW-DF2 force constants and dipole derivatives by finite differences in VASP, after a rough warm-up in PBEsol, 13 runs (101 to 124 atoms): 645 to 7,550 s each on 16 vCPUs (AMD EPYC, Intel Xeon).", "PBEsol relaxation in VASP, after a rough warm-up in PBEsol, 2 runs (101 to 124 atoms): 990 to 2,583 s each on 16 vCPUs (AMD EPYC).", "PBEsol force constants and dipole derivatives by finite differences in VASP, after a rough warm-up in PBEsol, 13 runs (101 to 124 atoms): 440 to 5,239 s each on 16 vCPUs (AMD EPYC, Intel Xeon).", "PBEsol Born charges by perturbation theory in VASP, after a rough warm-up in PBEsol, 2 runs (101 to 124 atoms): 2,007 to 3,743 s each on 16 vCPUs (AMD EPYC).", "PBEsol forces in two fields along the normal in VASP, after a rough warm-up in PBEsol, 2 runs (101 to 124 atoms): 307 to 440 s each on 16 vCPUs (AMD EPYC, Intel Xeon)."]}